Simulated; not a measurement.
{"formula": "Ba2Au4Ge3Sb", "space_group": "P-4m2", "property": "relaxed structure and formation energy", "method": {"name": "r²SCAN", "program": "our DFT code", "known_error": "On alloys and other crystals with few anions or none in our tests, it missed measured formation enthalpies by 0.05 eV per atom and volumes by 1.5% on average. Its competing phases and elements may have used any of our builds. Put on one zero, their energies agreed within 0.13 meV per atom in nine of ten, but about one magnetic run in fifty ended in another state."}, "notes": ["A learned potential took the relaxation's first steps, and DFT finished it. No distortion of lower symmetry was looked for, except any that an order of spins or orbitals brings, so the crystal may be unstable against one.", "The values with spin–orbit coupling rest on a further run, with no atom moved. All the others leave it out. In our tests on six compounds, our DFT code and VASP differed by 0.01 eV per atom on average in the coupling's effect on the formation energy.", "The hull is built from a list of measured and predicted phases of these elements, in the same method. Most of those were relaxed by a learned potential and then loosely by DFT, which in a few left the potential's cell as it was.", "In our tests the cohesive energies of 22 transition metals missed by 0.4 eV per atom on average, and a compound carries its elements' errors in proportion.", "The states at the Fermi level are averaged over about 0.1 eV.", "A label such as Au1 counts that element's sites, in the structure's order.", "Our list of phases has no other structure of this formula, so none was compared."], "values": {"formation_energy_eV_per_atom": -0.544, "energy_above_hull_meV_per_atom": 70, "cohesive_energy_eV_per_atom": 3.74, "band_gap_eV": 0.0, "states_at_fermi_level_per_eV_per_atom": 0.46, "unenhanced_sommerfeld_coefficient_mJ_per_K2_per_mol_of_atoms": 1.07, "density_g_per_cm3": 9.78, "volume_Å3_per_atom": 23.81, "magnetic_order": "none", "formation_energy_with_spin_orbit_eV_per_atom": -0.556, "band_gap_with_spin_orbit_eV": 0.0, "states_at_fermi_level_with_spin_orbit_per_eV_per_atom": 0.46, "dimensions_of_bonding": 3, "is_polar": false, "nearest_neighbours_Å": {"Au–Ge": 2.6, "Au–Sb": 2.79, "Ba–Au": 3.51}, "neighbours": {"Ba": "8 Au (4 at 3.51 and 4 at 3.56 Å), 6 Ge (4 at 3.56 and 2 at 3.66 Å) and 2 Sb at 3.66 Å [1 more Ge at 3.92 Å]", "Au1 and Au2": "4 Ge at 2.69 Å, 4 Au at 3.31 Å and 4 Ba at 3.51 Å", "Au3": "3 Ge (1 at 2.60 and 2 at 2.79 Å), 2 Sb at 2.79 Å and 4 Ba at 3.56 Å", "Ge1": "4 Au at 2.79 Å, 4 Sb at 3.31 Å and 4 Ba at 3.66 Å [distorted cuboctahedron]", "Ge2": "5 Au (1 at 2.60 and 4 at 2.69 Å) and 4 Ba at 3.56 Å [1 more Ba at 3.92 Å]", "Sb": "4 Au at 2.79 Å, 4 Ge at 3.31 Å and 4 Ba at 3.66 Å [distorted cuboctahedron]"}, "lowest_mixture_of_other_formulas": [{"formula": "BaAu3Ge", "space_group": "P4/nmm", "share_of_atoms": 0.5, "formation_energy_eV_per_atom": -0.582, "structure_is_by_analogy": true}, {"formula": "BaAuSb", "space_group": "P6_3/mmc", "share_of_atoms": 0.3, "formation_energy_eV_per_atom": -1.077, "structure_is_from": "the Materials Project"}, {"formula": "Ge", "share_of_atoms": 0.2}], "energy_above_that_mixture_meV_per_atom": 70}, "structure": {"cell": {"a": 4.688, "c": 10.833}, "sites": [["Ba", "2g", 0, 0.5, 0.241], ["Au", "1a", 0, 0, 0], ["Au", "1b", 0.5, 0.5, 0], ["Au", "2g", 0, 0.5, 0.6395], ["Ge", "1c", 0.5, 0.5, 0.5], ["Ge", "2g", 0, 0.5, 0.8791], ["Sb", "1d", 0, 0, 0.5]], "relaxed_in": "r²SCAN", "before_relaxation": {"source": "a calculated one from the Alexandria database", "space_group": "P-4m2", "cell": {"a": 4.741, "c": 10.929}, "sites": [["Ba", "2g", 0, 0.5, 0.2408], ["Au", "1a", 0, 0, 0], ["Au", "1b", 0.5, 0.5, 0], ["Au", "2g", 0, 0.5, 0.6394], ["Ge", "1c", 0.5, 0.5, 0.5], ["Ge", "2g", 0, 0.5, 0.8798], ["Sb", "1d", 0, 0, 0.5]]}}, "notes_on_the_results": {"notes": ["The formation energy is relative to bcc Ba, fcc Au, diamond Ge and rhombohedral Sb.", "No lower state came from starting with parallel or opposed spins."]}, "run_times": {"relaxation_and_ground_state": ["The learned potential PET-MAD, first guess at the structure, which DFT may not use (10 atoms): 12 s on 4 vCPUs (AMD EPYC).", "Our DFT code, r²SCAN single point, 10 runs: from 11 s (10 atoms, 128 k-points, light settings) to 41 s (20 atoms, 64 k-points, spin-polarised, light settings) on 4 vCPUs (AMD EPYC), summing to 3.6 min.", "Our DFT code, r²SCAN single point (20 atoms, 64 k-points, spin-polarised, light settings): 28 s on 16 vCPUs (AMD EPYC).", "Our DFT code, r²SCAN relaxation (10 atoms, 192 k-points, 4 steps): 13 s on 16 vCPUs (AMD EPYC).", "Our DFT code, r²SCAN single point with band energies (10 atoms, 196 k-points, bands at 111 k-points): 19 s on 16 vCPUs (AMD EPYC).", "Our DFT code, r²SCAN single point with density of states (10 atoms, 72 k-points, 576-point k-mesh for the density of states): 24 s on 4 vCPUs (AMD EPYC).", "Our DFT code, r²SCAN+SOC single point with density of states (10 atoms, 72 k-points, 576-point k-mesh for the density of states): 33 s on 16 vCPUs (AMD EPYC).", "Together these used 42 vCPU-minutes."]}}